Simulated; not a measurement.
{"formula": "Na5VO4F2", "space_group": "Amm2", "property": "refractive index and optical absorption", "method": {"name": "r²SCAN by independent particles, moved to HSE06's gap, without excitons, local fields, phonons or spin–orbit coupling", "program": "dft", "known_error": "In our tests on 54 crystals with direct gaps over 1.2 eV, it missed the refractive index measured below the gap by 3% on average, while Abbe numbers were about a quarter too high, and absorption near the edge was often only half the measured."}, "notes": ["The onsets share the error of HSE06's gap. In our tests on 35 oxides of early transition metals to which it gave over 4 eV, HSE06's gap was always wider than the measured one, mostly an edge of absorption, by 1.0 eV on average.", "Coordinates of k are in the reciprocal axes of the conventional cell.", "The remaining notes are on the crystal's structure and ground state.", "In a chromate or an alkali metal's vanadate, the gap in r²SCAN can be too wide, as four were by 15 to 23% in our tests."], "values": {"refractive_index_at_long_wavelengths": 1.6, "electronic_permittivity": 2.57, "refractive_index_at_589_nm": 1.63, "refractive_index_at_589_nm_by_polarisation": {"along a": 1.62, "along b": 1.63, "along c": 1.64}, "birefringence_at_long_wavelengths": 0.023, "birefringence_at_589_nm": 0.026, "abbe_number": 33, "onset_of_direct_absorption_at_1_per_μm_eV": 5.61, "onset_above_band_gap_eV": 0.0, "onset_of_direct_absorption_at_10_per_μm_eV": 5.8, "direct_absorption_at_589_nm_per_μm": 0, "efficiency_of_an_ideal_solar_cell_0.5_μm_thick_by_direct_absorption_percent": 0.0}, "structure": {"cell": {"a": 6.581, "b": 9.072, "c": 5.454}, "sites": [["Na", "2a", 0, 0, 0], ["Na", "8f", 0.2538, 0.1882, 0.498], ["V", "2b", 0.5, 0, 0.0177], ["O", "4c", 0.2904, 0, 0.2047], ["O", "4e", 0.5, 0.1528, 0.8313], ["F", "4d", 0, 0.1963, 0.7677]], "relaxed_in": "r²SCAN", "starting_structure": "a calculated one from the Alexandria database"}, "ground_state": {"method": "r²SCAN", "program": "dft", "energy_above_hull_meV_per_atom": 25, "magnetic_order": "none"}, "notes_on_the_results": {"notes": ["Every transition is moved up by 1.27 eV, which makes the least direct gap 5.61 eV, as in HSE06. That is also its band gap.", "The transition across r²SCAN's least direct gap, at the zone-boundary point k = (0.5, 1, 0), is weak: its Kane energy 2|p|²/m is 0.68 eV, as a mean over polarisations (0.28 along a, 1.8 along b and 0.00 along c). That is summed over the 2 transitions within about 0.03 eV of the lowest. The first transition at that point whose mean Kane energy is 1 eV or more lies 2.86 eV higher.", "Some polarisation reaches 1 per μm at 5.61 eV, and at 5.78 eV all of them do, a spread of 0.17 eV. By axis, it is first reached at 5.62 eV along a, 5.61 eV along b and 5.78 eV along c.", "Up to 13 eV, the mean ε₂, smoothed by 0.1 eV, has peaks of 4.1 at 6.1 eV, 2.4 at 7.6 eV, 4.5 at 8.3 eV and 4.2 at 8.9 eV."]}, "run_times": {"this_property": ["HSE06 single point with band energies (12 atoms, 36 k-points, bands at 3 k-points): 6 s on 16 vCPUs (AMD EPYC).", "r²SCAN single point with independent-particle optics (12 atoms, 90 k-points, 89 bands, k·p interpolation between the k-points): 50 s on 4 vCPUs (Intel Xeon).", "r²SCAN single point with independent-particle optics (12 atoms, 90 k-points, 1 k-point for the optics, 26 empty bands): 24 s on 4 vCPUs (Intel Xeon).", "Together these used 6.5 vCPU-minutes."]}}